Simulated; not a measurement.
{"formula": "Mg2Si2AsP3", "space_group": "C2", "property": "point defect", "of": {"defect": "O on As's site"}, "method": {"name": "r²SCAN supercell at one k-point, searched from several starting structures in PBEsol, corrected for its size, and set against HSE06's band edges", "program": "VASP 6.6.1, with our DFT code for the band edges and the permittivity, and pydefect 0.10.1 for the correction", "known_error": "Twenty donors' levels were 0.15 eV from measured ones on average, but the seven deeper than 0.1 eV were 0.4 off and the worst 1.4; formation energies were 0.5 eV off for Schottky and Frenkel pairs, nearly all in halides, and a like calculation of neutral oxygen vacancies was 0.8 eV off."}, "notes": ["Charges from +1 to −1 were calculated, in a supercell of 48 atoms whose images lie 10.5 Å apart. There, at one mean-value k-point, away from Γ, VASP relaxed nine defect structures with PBEsol, and then, with r²SCAN, the best at each charge that the defect held. A relaxation stops, often at its first step in the second functional, once it is predicted to gain under 4 meV more in the first or 8 meV in the second, and that gain is counted. One that runs out of steps may have up to 50 meV left. The size correction (after Kumagai and Oba) uses a static permittivity of 10.2 to 10.6 by axis.", "O₂ is taken as no richer than at 1000 K and 1 bar, and all else is at 0 K.", "Only the nearest neighbours are listed, so longer bonds may be left out.", "The remaining notes are on the crystal's structure and ground state.", "The gap in r²SCAN is typically 20 to 30% too narrow, by our tests."], "caution": "Some of these results are doubtful; see the notes after them.", "values": {"host_band_gap_eV": 1.93, "stable_charges": [1, 0, -1], "transition_levels": [{"charges": "+1/0", "above_valence_band_eV": 0.98, "below_conduction_band_eV": 0.95}, {"charges": "0/-1", "above_valence_band_eV": 1.44, "below_conduction_band_eV": 0.49}], "formation_energy_with_fermi_level_at_valence_band_top_eV": {"+1": 1.45, "0": 2.43, "-1": 3.87}, "formation_energy_with_fermi_level_in_mid_gap_eV": 2.41, "growth_for_these_energies": {"favours_the_defect": "most", "chemical_potentials_from_elements_at_0_K_eV": {"O": -4.79, "As": -0.25}, "in_equilibrium_with": ["elemental Si", "solid MgSiP₂ from the Materials Project", "solid Mg₂SiO₄ from the Materials Project"]}, "unpaired_electrons": {"+1": 0, "0": 1, "-1": 0}, "capture_of_a_carrier": {"charge_before": 0, "captures": "hole", "zero_phonon_line_eV": 0.98, "relaxation_energy_eV": 0.44, "mean_phonon_energy_meV": 35, "huang_rhys_factor": null, "classical_barrier_to_nonradiative_capture_eV": 0.17, "emission_peak_if_radiative_eV": 0.54, "emission_width_at_300_K_eV": 0.38}}, "structure": {"cell": {"a": 11.771, "b": 5.752, "c": 5.788, "beta": 118.86}, "sites": [["Mg", "4c", 0.129, 0, 0.8723], ["Si", "4c", 0.127, 0.512, 0.3821], ["As", "2a", 0, 0.2937, 0], ["P", "2b", 0, 0.7171, 0.5], ["P", "4c", 0.2502, 0.2594, 0.7063]], "relaxed_in": "r²SCAN", "starting_structure": "a calculated one from the Open Quantum Materials Database"}, "ground_state": {"method": "r²SCAN", "program": "our DFT code", "energy_above_hull_meV_per_atom": 3, "magnetic_order": "none"}, "notes_on_the_results": {"notes": ["Aligned by the mean electrostatic potential, HSE06's valence-band top lies 0.29 eV below r²SCAN's, and its conduction-band bottom 0.07 eV above r²SCAN's, whose gap is 1.58 eV with the supercell's settings. Unless it is said below, a deep level stays put while those edges move, so its depth changes by that edge's shift.", "At a charge of +1, it has 2 Si at 1.74 Å, where As had 2 Si at 2.35 Å and 2 Mg at 2.61 Å (of which 2 Mg are now 3.16 to 3.23 Å away), and lies 0.6 Å off the site. At a charge of 0, with one unpaired electron and 54% of the atoms' spin on one Si, it has 1 Si at 1.68 Å and 2 Mg at 2.06 to 2.10 Å, where As had 2 Si at 2.35 Å and 2 Mg at 2.61 Å (of which 1 Si is now 3.23 Å away), and lies 0.7 Å off the site. At a charge of −1, it has 1 Si at 1.66 Å and 2 Mg at 2.02 to 2.07 Å, where As had 2 Si at 2.35 Å and 2 Mg at 2.61 Å (of which 1 Si is now 3.16 Å away), and lies 0.9 Å off the site, and one Mg atom has moved 0.9 Å towards the defect's site.", "These energies put the crystal 3 meV per atom above its competing phases of other formulas, which is within the functional's error, so it is taken as level with them, which narrows the chemical potentials' range or fixes them.", "At a charge of 0 the defect can capture a hole from the valence-band top, which frees 0.98 eV. The atoms then move, by 9.2 amu^½ Å in mass-weighted distance, and give 0.44 eV to phonons, so the emission peaks at 0.54 eV. Of that relaxation, 0.06 eV is the correction for the cell's size, mostly for the ions' polarisation beyond it. The motion and its forces are only those within the cell. By the forces that set off that motion, the phonons' mean energy is 35 meV, and so the Huang–Rhys factor is 12. That makes the band 0.29 eV wide at half its height in the cold, and 0.38 eV at 300 K. The two states' parabolas cross 0.17 eV up, which is the classical barrier to capture without light. Any error in HSE06's gap passes into these energies. Stiff modes rule the phonons' mean energy, and far softer ones the atoms' motion, so that Huang–Rhys factor can't be trusted. In our tests in GaN, this method's emission peaks were 0.15 to 0.9 eV too low."]}, "run_times": {"this_property": ["Our DFT code, r²SCAN single point (8 atoms, 60 k-points): 11 s on 4 vCPUs (AMD EPYC).", "Our DFT code, HSE06 single point with band energies (8 atoms, 60 k-points, bands at 4 k-points): 62 s on 16 vCPUs (AMD EPYC).", "Our DFT code, r²SCAN single point with band energies (8 atoms, 5×5×5 k-mesh, bands at 4 k-points): 10 s on 4 vCPUs (AMD EPYC).", "Our DFT code, r²SCAN DFPT Γ-point phonons, permittivity and Born charges with their ground state (8 atoms, 96 k-points, further k-points of its own for the field's response): 38 s on 16 vCPUs (AMD EPYC).", "pydefect, finite-size charge corrections, 10 runs: 2 to 3 s each on 4 vCPUs (AMD EPYC), summing to 26 s.", "Its runs, timed or not, include those on the perfect crystal, and any on an element, but not those behind its hull of competing phases."]}}